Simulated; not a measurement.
{"formula": "YSc2Zr2", "space_group": "P4/mbm", "property": "plasma frequency and Fermi velocity", "method": {"name": "r²SCAN", "program": "The DFT code and BoltzTraP2 26.3.1", "known_error": "In our tests on 28 metals, its plasma frequencies missed the measured ones by 13% in the median and were mostly too high, most of all in the magnets Fe and FeSn, at 1.7 and 2.6 times the measured."}, "notes": ["BoltzTraP2 interpolated the bands from 936 irreducible k-points. The sums over the Fermi surface are at 300 K, without spin–orbit coupling. The plasma frequency is Drude's, unscreened. All electrons are taken to have one mean free path λ, which isn't calculated. Correlations that make electrons heavier are left out.", "These are the figures of the magnetic order that is given, and can change much with that order."], "caution": "The crystal's structure or ground state is in some doubt; see the notes after the results.", "values": {"plasma_frequency_eV": 2.72, "rms_fermi_velocity_1e5_m_per_s": 2.98, "resistivity_times_mean_free_path_1e-16_ohm_m2": 21.1, "lowest_plasma_frequency_eV": 2.41, "highest_plasma_frequency_eV": 3.25, "resistivity_times_mean_free_path_along_best_axis_1e-16_ohm_m2": 15.2, "resistivity_times_mean_free_path_along_worst_axis_1e-16_ohm_m2": 26.2}, "structure": {"cell": {"a": 8.664, "c": 3.44}, "sites": [["Y", "2a", 0, 0, 0], ["Sc", "4h", 0.1721, 0.6721, 0.5], ["Zr", "4g", 0.3775, 0.8775, 0]], "relaxed_in": "r²SCAN", "starting_structure": "a calculated one from the Alexandria database"}, "ground_state": {"method": "r²SCAN", "program": "dft", "energy_above_hull_meV_per_atom": 106, "magnetic_order": "antiferromagnetic"}, "notes_on_the_results": {"notes": ["The plasma frequency is 2.41 eV in the ab plane and 3.25 along c, with a root mean square of 2.72. On their own k-mesh, these sums have 0.82 states per eV and atom at the Fermi level.", "The resistivity times λ is 26.2 × 10⁻¹⁶ Ω m² in the ab plane and 15.2 along c, with a harmonic mean of 21.1.", "The remaining notes are on the crystal's structure and ground state.", "DFT often gives a metal weak moments that the real one lacks, so this one's may not be real."]}, "run_times": {"this_property": ["r²SCAN single point with band energies, 8 runs (10 atoms, 350 k-points, spin-polarised): from 28 s (bands at 320 k-points) to 85 s (bands at 468 k-points) on 16 vCPUs, summing to 6.0 min.", "BoltzTraP2, band interpolation and Boltzmann transport, 4 runs (10 atoms, 18 bands): from 6 s (65 irreducible k-points) to 14 s (936 irreducible k-points) on 4 vCPUs (AMD EPYC), summing to 33 s.", "Together these used 99 vCPU-minutes."]}}